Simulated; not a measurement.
{"formula": "AgHgAsS3", "space_group": "Cc", "property": "lattice thermal conductivity", "of": {"temperature_K": 300}, "method": {"name": "the phonons' Boltzmann equation with three-phonon, four-phonon and isotope scattering, and wave-like tunnelling between branches, on forces from r²SCAN", "program": "The DFT code, phono3py 4.13 and FourPhonon 1.3, with our own scripts for the force constants", "known_error": "In our test of r²SCAN near 300 K on 7 crystals with such strongly damped phonons, it was typically a factor of 1.4 from the measured value, and mostly too low."}, "notes": ["The conductivity is a mean over directions, for the perfect lattice as it is at 0 K, whether or not that survives to this temperature.", "The force constants were fitted to the forces in 142 randomly displaced supercells, with Born charges found by perturbation theory with r²SCAN.", "The strongest bonds set the cubic forces' share, which says little of a loosely held atom.", "The carriers' medians are weighted by the heat that each mode carries, and that of the free path needn't be the product of the other two. These medians follow whichever modes still carry the heat, so more scattering can raise them.", "Branches are counted from the lowest at each wavevector.", "The phonons' mesh has 810 wavevectors, and a listed mode's share of the heat is that of all its equivalent wavevectors together. The modes nearest Γ also stand for the longer waves that the mesh misses, so their shares, and those of the lowest frequencies, depend on the mesh. The four-phonon rates are sampled at random, so the lifetime and share of a mode that is scattered mostly that way can be far off.", "Tunnelling between branches is in the conductivity, and is left out of the shares of the heat and of the medians.", "Wavevectors q are in the reciprocal axes of the conventional cell.", "The values leave out spin–orbit coupling.", "The remaining notes are on the crystal's structure and ground state.", "r²SCAN puts Cu's and Ag's filled d levels too high, so such a compound's gap is typically 0.6 to 1.1 eV too narrow, and can close."], "caution": "Some of these results are doubtful; see the notes after them.", "values": {"conductivity_W_per_m_K": 0.36, "conductivity_by_axis_W_per_m_K": {"a": 0.39, "b": 0.37, "c": 0.34}, "principal_conductivities_W_per_m_K": [0.31, 0.37, 0.4], "isotopically_pure_conductivity_W_per_m_K": 0.36, "conductivity_in_100_nm_grains_W_per_m_K": 0.32, "conductivity_by_axis_within_one_100_nm_grain_W_per_m_K": {"a": 0.35, "b": 0.34, "c": 0.32}, "frequency_below_which_heat_is_carried_in_100_nm_grains_cm-1": {"50%": 22, "90%": 122}, "percent_of_heat_by_the_lowest_three_branches_in_100_nm_grains": 66, "lattice_thermal_diffusivity_mm2_per_s": 0.21, "isochoric_heat_capacity_MJ_per_m3_K": 1.7, "heat_carriers": {"median_free_path_nm": 14, "median_speed_km_per_s": 1.4, "median_lifetime_ps": 8.0, "percent_of_heat_capacity_that_carries_half_the_heat": 0.28}, "frequency_below_which_heat_is_carried_cm-1": {"50%": 20, "90%": 111}, "percent_of_heat_by_frequency_cm-1": {"0 to 20": 52, "20 to 40": 25, "40 to 60": 9, "60 to 80": 2, "80 to 100": 1, "100 to 120": 2, "120 to 140": 2, "140 to 160": 0, "160 to 180": 2, "over 180": 5}, "percent_of_heat_by_branch": {"1": 26, "2": 24, "3": 21, "4": 1, "5": 2, "6": 3, "7 to 36": 22}, "modes_that_carry_the_most_heat": [{"branch": 3, "at": "q = (0, 1/5, 0)", "equivalent_wavevectors": 2, "frequency_cm-1": 20, "speed_km_per_s": 3.2, "lifetime_ps": 16, "percent_of_heat": 5.4}, {"branch": 1, "at": "q = (0, 0, 1/9)", "equivalent_wavevectors": 2, "frequency_cm-1": 7, "speed_km_per_s": 1.8, "lifetime_ps": 60, "percent_of_heat": 5.2}, {"branch": 3, "at": "q = (0, 0, 1/9)", "equivalent_wavevectors": 2, "frequency_cm-1": 15, "speed_km_per_s": 2.9, "lifetime_ps": 14, "percent_of_heat": 3.0}, {"branch": 3, "at": "q = (1/9, 0, 0)", "equivalent_wavevectors": 2, "frequency_cm-1": 21, "speed_km_per_s": 3.1, "lifetime_ps": 9.7, "percent_of_heat": 2.9}, {"branch": 2, "at": "q = (0, 1/5, 1/9)", "equivalent_wavevectors": 4, "frequency_cm-1": 12, "speed_km_per_s": 1.6, "lifetime_ps": 22, "percent_of_heat": 2.9}, {"branch": 2, "at": "q = (1/9, 0, 0)", "equivalent_wavevectors": 2, "frequency_cm-1": 9, "speed_km_per_s": 1.5, "lifetime_ps": 40, "percent_of_heat": 2.8}, {"branch": 3, "at": "q = (1/9, 0, −1/9)", "equivalent_wavevectors": 2, "frequency_cm-1": 19, "speed_km_per_s": 3.0, "lifetime_ps": 8.0, "percent_of_heat": 2.2}, {"branch": 1, "at": "q = (1/9, 0, 0)", "equivalent_wavevectors": 2, "frequency_cm-1": 7, "speed_km_per_s": 1.1, "lifetime_ps": 53, "percent_of_heat": 2.2}], "heat_capacity_weighted_anharmonic_linewidth_percent_of_frequency": 7.9, "cubic_forces_at_classical_thermal_displacements_percent_of_harmonic": 22, "four_phonon_percent_of_heat_carrying_phonons_scattering": 33, "tunnelling_percent_of_conductivity": 39}, "structure": {"cell": {"a": 6.701, "b": 11.339, "c": 7.848, "beta": 114.13}, "sites": [["Ag", "4a", 0, 0.0195, 0], ["Hg", "4a", 0.0231, 0.3189, 0.5332], ["As", "4a", 0.0278, 0.3528, 0.0485], ["S", "4a", 0.3953, 0.375, 0.1936], ["S", "4a", 0.4268, 0.0093, 0.1742], ["S", "4a", 0.469, 0.2855, 0.7377]], "relaxed_in": "r²SCAN", "starting_structure": "a measured one from the Crystallography Open Database"}, "ground_state": {"method": "r²SCAN", "program": "dft", "energy_above_hull_meV_per_atom": 4, "magnetic_order": "none"}, "notes_on_the_results": {"notes": ["The direction of the lowest principal value lies 13° from the normal to a and b.", "The conductivity would be 40% higher without four-phonon scattering, and unchanged in the relaxation-time approximation.", "Our own correction for the longest sound waves, which phono3py's mesh samples poorly, gives 11% of the conductivity.", "The grains' walls are taken to scatter every phonon. The conductivity in grains includes 0.14 W/(m K) of tunnelling, which was calculated again with the walls' scattering added to the modes' widths. The values by axis within one grain include tunnelling.", "Tunnelling isn't calculated again for the mean values without four-phonon scattering and with one isotope of each element, but is held at 0.14 W/(m K).", "By the fitted force constants, the lowest optical mode at Γ is 27 cm⁻¹, with 51% of its kinetic energy on Hg, 29% on Ag and 10% on As; and the lowest mode of the waves that double the cell, at q = (1/2, 1/2, 0), is 20 cm⁻¹, with 68% of its kinetic energy on Hg and 29% on Ag. Under 40 cm⁻¹ the fit can be off by tens of cm⁻¹, and can hide a weak instability. A mode can be low because its atoms are heavy, so these shares needn't show which atom is held most loosely.", "At 300 K its phonons are strongly damped. Heat then also shifts their frequencies, which is left out, and can change the value by a third or more.", "A separate calculation of its harmonic spectrum, by frozen waves, found no imaginary mode at its own wavevectors."]}, "run_times": {"this_property": ["Drawing of randomly displaced supercells: 3 s on 4 vCPUs (Intel Xeon).", "r²SCAN single point, 124 runs: from 6 s (36 atoms, 12 k-points) to 26 s (60 atoms, 12 k-points) on 16 vCPUs (AMD EPYC), summing to 27 min.", "r²SCAN single point, 22 runs (36 atoms): from 19 s (6 k-points) to 32 s (9 k-points) on 4 vCPUs (AMD EPYC), summing to 9.8 min.", "r²SCAN DFPT permittivity and Born charges with their ground state (12 atoms, 63 k-points, further k-points of its own for the field's response): 58 s on 16 vCPUs (AMD EPYC).", "phono3py and FourPhonon, phonon Boltzmann transport with three-phonon scattering and randomly sampled four-phonon processes, after a fit of force constants to given forces (12 atoms, 810 three-phonon q-points): 9.4 min on 16 vCPUs (AMD EPYC).", "Together these used 11 vCPU-hours."]}}